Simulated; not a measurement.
{"formula": "LaAu8Al4", "space_group": "I4/mmm", "property": "Mössbauer parameters", "of": {"nucleus": "197Au"}, "method": {"name": "r²SCAN", "program": "dft", "known_error": "Those of linear gold(I) were 11 to 38% too small, and those of square-planar gold(III) up to 1.9 mm/s off, most of all where the measured one is near zero."}, "notes": ["Spin–orbit coupling is left out, which can move the gradients at and beside Au. In our tests it moved some heavy elements' by next to nothing, and Bi's in Bi₂Se₃ by over half."], "values": {"sites": {"Au1": {"isomer_shift_mm_per_s": null, "quadrupole_splitting_mm_per_s": 1.16, "Vzz_1e21_V_per_m2": 10.4, "asymmetry": 0.55, "Vzz_axis": "at right angles to c (along its bonds to Au and La)"}, "Au2": {"isomer_shift_mm_per_s": null, "quadrupole_splitting_mm_per_s": -0.64, "Vzz_1e21_V_per_m2": -5.98, "asymmetry": 0.13, "Vzz_axis": "at right angles to c"}}}, "structure": {"cell": {"a": 9.24, "c": 5.487}, "sites": [["La", "2a", 0, 0, 0], ["Au", "8i", 0.3311, 0, 0], ["Au", "8j", 0.2797, 0.5, 0], ["Al", "8f", 0.25, 0.25, 0.25]], "relaxed_in": "r²SCAN", "starting_structure": "a calculated one from the Alexandria database"}, "ground_state": {"method": "r²SCAN", "program": "dft", "energy_above_hull_meV_per_atom": 18, "magnetic_order": "none"}, "notes_on_the_results": {"notes": ["The parameters are for atoms at rest. Velocities are for the γ ray of 77.3 keV. The splitting has the sign of eQVzz, for the ground level's tabulated quadrupole moment Q of +547 mb (Stone, IAEA, INDC(NDS)-0833, 2021). A site's number counts its element's sites in the structure's order.", "At Au1 the isomer shift comes out as +2.29 mm/s.", "At Au2 the isomer shift comes out as +2.13 mm/s.", "By Löwdin's projections in the DFT code, Au1's d orbitals hold 9.66 electrons, and dxy + dx²−y² − (dxz + dyz)/2 − dz² is −0.03, with z along the axis of Vzz; Au2's d orbitals hold 9.65 electrons, and dxy + dx²−y² − (dxz + dyz)/2 − dz² is +0.07, with z along the axis of Vzz. These counts move charge from anions to cations, so they compare only between sites with like neighbours, and to about 0.03 electron. A positive imbalance makes Vzz more positive, but uneven p orbitals, which aren't counted, often outweigh it.", "The isomer shift is against a source in Pt, from the density at the nucleus by a straight line that is fitted to the measured shifts of 12 sites. It misses those by nearly a fifth of their range, so the shift isn't given as a value."]}, "run_times": {"this_property": ["r²SCAN single point with electric field gradients (13 atoms, 864 k-points): 86 s on 4 vCPUs (Intel Xeon).", "r²SCAN single point with electric field gradients on a coarser k-mesh as a check (13 atoms, 384 k-points): 34 s on 4 vCPUs (Intel Xeon).", "r²SCAN single point (13 atoms, 384 k-points): 34 s on 4 vCPUs (AMD EPYC).", "Together these used 10 vCPU-minutes."]}}